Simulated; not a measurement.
{"formula": "Tl3LaY2Se6", "space_group": "C2/m", "property": "band gap", "method": {"name": "HSE06, without phonons or spin–orbit coupling, but for the values that name the coupling", "program": "dft", "known_error": "In our tests on 150 semiconductors to which it gave 1 to 4 eV, HSE06 missed the measured gap by 0.3 eV on average, and was up to about 1 eV too narrow in ionic ones."}, "notes": ["The change that spin–orbit coupling makes to the gap is from HSE06 made self-consistent with it.", "In our tests on 16 gaps under 4 eV, HSE06 with the coupling was 0.2 eV narrower than measured on average, and it can be 1 eV narrower in an ionic crystal.", "Coordinates of k are in the reciprocal axes of the conventional cell."], "values": {"band_gap_eV": 1.87, "gap_type": "indirect", "valence_top_at": "zone-boundary point k = (0, 0, 0.5)", "conduction_bottom_at": "zone-boundary point k = (0.5, 0.5, −0.5)", "least_direct_gap_eV": 2.26, "least_direct_gap_at": "zone-boundary point k = (0, 0, 0.5)", "band_gap_with_spin_orbit_eV": 1.82, "least_direct_gap_with_spin_orbit_eV": 2.09}, "structure": {"cell": {"a": 7.318, "b": 12.665, "c": 8.041, "beta": 107.63}, "sites": [["Tl", "2a", 0, 0, 0], ["Tl", "4g", 0, 0.336, 0], ["La", "2d", 0, 0.5, 0.5], ["Y", "4h", 0, 0.1668, 0.5], ["Se", "4i", 0.2232, 0, 0.7068], ["Se", "8j", 0.243, 0.3271, 0.7102]], "relaxed_in": "r²SCAN+rVV10", "starting_structure": "a calculated one from the Alexandria database"}, "ground_state": {"method": "r²SCAN+rVV10", "program": "dft", "energy_above_hull_meV_per_atom": 5, "band_gap_eV": 1.59, "band_gap_with_spin_orbit_eV": 1.55, "magnetic_order": "none"}, "run_times": {"this_property": ["HSE06 single point with band energies, 2 runs (12 atoms): 17 s (18 k-points, bands at 2 k-points) and 39 s (30 k-points, bands at 7 k-points) on 16 vCPUs (Intel Xeon).", "HSE06+SOC single point with band energies (12 atoms, 18 k-points, bands at 2 k-points): 2.3 min on 32 vCPUs (Intel Xeon).", "Together these used 88 vCPU-minutes."]}}